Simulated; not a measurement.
{"material": "amorphous Sn₆₁Zn₂₄Ga₁₅ oxide", "family": "amorphous oxide semiconductors", "design": {"base": "Sn", "second": "Ga", "second_percent": 15, "third": "Zn", "third_percent": 24, "fourth": null, "fourth_percent": 0}, "nominal_atomic_percent": {"Ga": 5.59, "O": 62.76, "Sn": 22.72, "Zn": 8.94}, "method": "One cell of this glass, which learned potentials quenched from the melt and DFT then relaxed. One cell's values scatter about the glass's. Springs kept the hot anions from pairing. So fast a quench leaves more disorder than a real glass has, and the composition may really crystallise or unmix. VASP then calculated the cells in r²SCAN+rVV10 at one k-point, without spin. A cell counts as relaxed if no force is over 0.15 eV/Å. A learned potential proposes how the ions follow a strain or a field, and directions in which it slides are pinned. That can leave one cell's modulus a fifth too high. The moduli are Voigt's averages, an upper bound. Neighbours are counted within 1.32 times the cation's usual distance to its three nearest anions, and their means are over the cations. The mean bond length averages each kind of bond's median. The formation energy is from the elements' crystals and molecules, whose runs had their own cutoff and k-meshes, with no correction. The electrons' responses are plain r²SCAN's. ε∞ is from our DFT code, by perturbation theory on a 3×3×3 mesh, with the cells as VASP had relaxed them. The ions' part of κ is VASP's, with Born charges from a finite field at one k-point. The spectrum is VASP's, of independent electrons on a 3×3×3 mesh, with the empty bands raised by HSE06's shift. Tauc's line is fitted where α is 30,000 to 200,000 per cm, and no gap is given where it ends well below the cells' lowest transitions. The index is at 633 nm, from our DFT code's ε∞, with that spectrum's dispersion.", "check_against_measurements": {"summary": "Against measurements on dense films and bulk glasses of oxides and oxynitrides, this method's mean error, and its root-mean-square error in a change, were: density 1% low and 5% (45 cases); Young's modulus 18% low and 21% (29 cases); index 1% high and 3% (34 cases); dielectric constant κ 3% low and 37% (76 cases); Tauc gap 13% low and 23% (31 cases, and 1 with no value). Over amorphous materials of all sorts, they were 1% high and 2% for 50 bond lengths, and 1% high and 13% for 53 coordination numbers. No formation energy or thermal conductivity was compared. Those cases had ε∞ from VASP's finite field at one k-point, so the index and κ with our DFT code's ε∞ haven't been compared with measurements.", "properties": {"density": {"bar": "met", "least_change_taken_as_resolved": "12%"}, "Young's modulus": {"bar": "missed, with an error in a change of 21% (23% among films), against a bar of 11% and 64% for predicting no change", "least_change_taken_as_resolved": "26%"}, "refractive index": {"bar": "missed, with an error in a change of 4.1% among films, against a bar of 3.5% and 19% for predicting no change", "least_change_taken_as_resolved": "7%"}, "dielectric constant κ": {"bar": "missed, with an error in a change of 37% (45% among films), against a bar of 15% and 90% for predicting no change", "least_change_taken_as_resolved": "57%"}, "mean bond length": {"bar": "missed, with an error in a change of 2.7% among films, against a bar of 2% and 22% for predicting no change", "least_change_taken_as_resolved": "4%"}, "mean coordination number": {"bar": "missed, with an error in a change of 13% (15% among films), against a bar of 10% and 69% for predicting no change", "least_change_taken_as_resolved": "17%"}}}, "atoms_in_the_cell": {"Ga": 4, "O": 61, "Sn": 23, "Zn": 9}, "density_g_per_cm3": 6.037, "youngs_modulus_gpa": 107.363, "mean_coordination": 5.194, "mean_bond_length_angstrom": 2.016, "formation_energy_ev_per_atom": -1.731, "static_dielectric_constant": 13.886, "refractive_index": 2.075, "bulk_modulus_gpa": 104.553, "shear_modulus_gpa": 40.397, "electronic_dielectric_constant": 4.097, "hse06_gap_between_levels_at_gamma_ev": 2.527, "failures": [], "structure_from_the_learned_potential": {"cubic_cell_side_angstrom": 10.812, "positions_angstrom": {"Ga": [[7.495, 3.241, 5.129], [1.865, 5.891, 4.687], [2.329, 3.054, 6.846], [4.248, 1.321, 2.167]], "O": [[7.967, 9.72, 2.46], [1.687, 4.551, 6.018], [10.394, 2.73, 1.413], [2.527, 0.162, 8.484], [3.671, 2.965, 2.754], [8.327, 7.506, 5.893], [3.942, 5.525, 4.86], [1.375, 1.118, 2.984], [6.964, 4.853, 8.299], [8.147, 10.05, 7.633], [10.387, 0.344, 4.837], [7.609, 8.978, 10.757], [3.414, 2.999, 8.277], [5.524, 8.424, 2.142], [1.376, 6.56, 8.829], [10.749, 3.252, 3.953], [9.983, 4.871, 7.56], [6.105, 2.195, 8.737], [4.297, 5.587, 7.979], [3.037, 5.433, 0.203], [2.439, 10.337, 5.386], [3.352, 2.243, 5.48], [0.036, 9.756, 7.119], [7.566, 10.455, 5.214], [8.823, 4.827, 2.817], [0.996, 8.678, 1.588], [9.228, 7.378, 2.337], [2.163, 7.33, 5.847], [4.949, 5.377, 2.338], [8.802, 2.447, 6.18], [8.25, 1.372, 10.678], [5.073, 0.752, 3.903], [0.739, 2.199, 6.485], [3.209, 8.034, 0.049], [9.247, 4.209, 10.17], [5.256, 10.5, 10.121], [0.337, 5.844, 0.693], [10.492, 8.324, 4.439], [3.386, 10.611, 1.618], [6.971, 6.622, 3.429], [6.968, 7.747, 8.0], [10.192, 10.77, 1.821], [3.82, 8.148, 8.157], [1.663, 5.352, 2.85], [6.431, 3.638, 0.55], [9.222, 6.767, 8.984], [8.199, 1.828, 3.521], [7.13, 6.19, 0.662], [0.863, 3.408, 9.627], [1.038, 0.87, 10.587], [5.282, 10.324, 6.889], [5.31, 7.938, 5.347], [10.686, 5.71, 4.746], [6.024, 0.896, 1.616], [2.995, 7.525, 3.14], [4.079, 2.248, 0.276], [10.133, 9.488, 9.938], [5.777, 3.38, 6.06], [6.371, 3.573, 3.68], [10.069, 1.169, 8.474], [8.3, 4.917, 5.508]], "Sn": [[6.894, 4.819, 2.165], [10.721, 4.543, 2.252], [5.271, 3.789, 7.953], [1.088, 8.958, 5.591], [7.401, 7.903, 1.651], [9.318, 0.512, 6.538], [10.145, 1.521, 3.134], [10.488, 3.918, 5.87], [3.252, 6.619, 9.388], [8.532, 8.637, 9.048], [2.073, 6.918, 1.444], [6.805, 8.961, 6.339], [4.475, 3.616, 4.439], [4.873, 7.033, 3.536], [10.806, 5.337, 9.472], [8.973, 6.578, 4.196], [9.997, 2.352, 10.212], [6.149, 1.699, 10.613], [8.238, 6.005, 7.312], [1.434, 10.615, 1.485], [6.935, 0.296, 3.386], [0.622, 10.557, 8.882], [4.247, 10.023, 8.528]], "Zn": [[7.462, 4.861, 10.133], [1.544, 1.196, 4.931], [4.015, 6.981, 6.516], [10.158, 9.006, 2.714], [4.052, 4.092, 1.127], [2.512, 2.342, 9.928], [8.708, 10.473, 0.586], [4.541, 9.316, 0.766], [4.187, 0.31, 5.51]]}}, "structure_relaxed_by_dft": {"cubic_cell_side_angstrom": 10.795, "positions_angstrom": {"Ga": [[7.492, 3.224, 5.091], [1.88, 5.864, 4.677], [2.316, 3.019, 6.871], [4.231, 1.328, 2.163]], "O": [[7.961, 9.71, 2.467], [1.694, 4.52, 6.015], [10.377, 2.728, 1.402], [2.529, 0.164, 8.458], [3.633, 2.97, 2.769], [8.316, 7.499, 5.877], [3.948, 5.498, 4.845], [1.384, 1.127, 2.971], [6.948, 4.855, 8.262], [8.155, 10.033, 7.617], [10.365, 0.337, 4.818], [7.583, 8.964, 10.739], [3.425, 2.977, 8.29], [5.514, 8.428, 2.159], [1.353, 6.587, 8.813], [10.73, 3.248, 3.943], [9.973, 4.876, 7.534], [6.11, 2.187, 8.724], [4.281, 5.57, 7.98], [3.001, 5.431, 0.188], [2.442, 10.294, 5.329], [3.344, 2.207, 5.502], [0.06, 9.735, 7.11], [7.546, 10.444, 5.198], [8.795, 4.811, 2.8], [0.982, 8.661, 1.601], [9.213, 7.371, 2.341], [2.17, 7.293, 5.858], [4.927, 5.407, 2.282], [8.796, 2.449, 6.181], [8.242, 1.369, 10.659], [5.067, 0.799, 3.912], [0.724, 2.167, 6.484], [3.198, 8.034, 0.05], [9.23, 4.205, 10.138], [5.26, 10.495, 10.111], [0.315, 5.843, 0.688], [10.478, 8.301, 4.436], [3.383, 10.588, 1.618], [6.951, 6.602, 3.428], [6.938, 7.743, 7.989], [10.176, 10.762, 1.811], [3.804, 8.147, 8.141], [1.665, 5.324, 2.832], [6.446, 3.639, 0.529], [9.2, 6.756, 8.966], [8.185, 1.847, 3.535], [7.136, 6.197, 0.657], [0.867, 3.408, 9.592], [1.053, 0.866, 10.574], [5.291, 10.311, 6.885], [5.308, 7.931, 5.334], [10.674, 5.691, 4.731], [6.022, 0.896, 1.619], [2.972, 7.507, 3.152], [4.081, 2.254, 0.293], [10.123, 9.456, 9.931], [5.777, 3.357, 6.052], [6.336, 3.571, 3.653], [10.064, 1.16, 8.472], [8.271, 4.914, 5.485]], "Sn": [[6.862, 4.814, 2.145], [10.694, 4.541, 2.244], [5.269, 3.775, 7.94], [1.1, 8.917, 5.586], [7.388, 7.898, 1.66], [9.331, 0.521, 6.535], [10.133, 1.521, 3.128], [10.481, 3.901, 5.861], [3.232, 6.623, 9.364], [8.512, 8.622, 9.038], [2.056, 6.912, 1.442], [6.803, 8.952, 6.325], [4.461, 3.574, 4.457], [4.859, 7.019, 3.533], [10.785, 5.336, 9.451], [8.955, 6.553, 4.186], [9.984, 2.354, 10.191], [6.154, 1.711, 10.605], [8.23, 5.997, 7.287], [1.434, 10.592, 1.488], [6.921, 0.312, 3.382], [0.633, 10.526, 8.878], [4.253, 10.014, 8.52]], "Zn": [[7.451, 4.884, 10.098], [1.558, 1.191, 4.915], [4.032, 6.957, 6.51], [10.117, 9.02, 2.733], [3.978, 4.096, 1.149], [2.508, 2.33, 9.933], [8.699, 10.452, 0.577], [4.551, 9.302, 0.762], [4.184, 0.282, 5.502]]}}, "run_times": ["r²SCAN response to a field in our DFT code, 4 runs (97 to 102 atoms): 28 to 38 s each on one H100."]}